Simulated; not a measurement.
{"series": "Loss of X from SnCl2X2 as a radical, in the gas", "what_changes": "the ligand X", "about": "These values are gathered from the members' own records, and the series may have further members that aren't given here. A pair of members is compared in the methods that have both. The methods disagree on it if two put it in opposite orders, each by more than any stated margin, and it's otherwise too close to tell if one is within that margin. Signs are counted likewise. A percentage is null where the mean size is within the margin. Agreement between methods doesn't show that they're right.", "quantities": [{"quantity": "the reaction's enthalpy at 298 K, in kJ/mol", "methods_and_checks": ["Single points, in Gaussian bases, on PBE0-D3(BJ) structures, with shared vibrational and spin–orbit terms. CCSD(T) is in a triple-zeta basis, with MP2's correction to quadruple zeta. A member may never have been made. The check that follows covers only the members that are marked as within it. On 36 measured main-group bond enthalpies (nearly all to H, halogens or alkyls, and none of them to Ga or In), ωB97M-V is off by a mean of 10 kJ/mol (3.1%), and passes the marks that were set beforehand."], "members": [{"member": "SnH2Cl2 (X = H)", "note": "It's within the check.", "ωB97M-V": 300.6, "PBE0-D3(BJ)": 287.2, "r²SCAN-D4": 285.5, "ωB97M(2)": 304.3, "CCSD(T)": 305.1}, {"member": "SnMe2Cl2 (X = Me)", "note": "It's within the check.", "ωB97M-V": 286.9, "PBE0-D3(BJ)": 276.2, "r²SCAN-D4": 256.1, "ωB97M(2)": 293.2, "CCSD(T)": 288.5}, {"member": "SnF2Cl2 (X = F)", "note": "It's within the check.", "ωB97M-V": 449.5, "PBE0-D3(BJ)": 433.7, "r²SCAN-D4": 443.1, "ωB97M(2)": 454.4, "CCSD(T)": 453.5}, {"member": "SnCl2(NH2)2 (X = NH2, amido)", "ωB97M-V": 300.8, "PBE0-D3(BJ)": 285.9, "r²SCAN-D4": 271.7, "ωB97M(2)": 309.4, "CCSD(T)": 303.7}, {"member": "SnCl2(NMe2)2 (X = NMe2, dimethylamido)", "ωB97M-V": 216.8, "PBE0-D3(BJ)": 196.7, "r²SCAN-D4": 174.0, "ωB97M(2)": 231.5, "CCSD(T)": 227.2}, {"member": "SnCl2(OH)2 (X = OH, hydroxo)", "ωB97M-V": 357.7, "PBE0-D3(BJ)": 343.7, "r²SCAN-D4": 342.2, "ωB97M(2)": 367.3, "CCSD(T)": 364.8}, {"member": "SnCl2(OiPr)2 (X = OiPr, isopropoxo)", "ωB97M-V": 310.8, "PBE0-D3(BJ)": 290.5, "r²SCAN-D4": 283.8, "ωB97M(2)": 322.7, "CCSD(T)": 325.1}], "agreement": {"margin": 4.0, "all methods": {"on_each_member's_sign": {"agree": 7, "disagree": 0}, "on_each_pair's_order": {"agree": 19, "disagree": 1, "too_close_to_tell": 1}}, "PBE0-D3(BJ) against ωB97M-V": {"on_each_member's_sign": {"agree": 7, "disagree": 0}, "on_each_pair's_order": {"agree": 19, "disagree": 0, "too_close_to_tell": 2}, "mean_difference": -15.6, "mean_absolute_difference_as_percent_of_the_mean_size": 4.9, "mean_absolute_difference_in_changes_between_members_as_percent_of_their_mean_size": 5.2}, "r²SCAN-D4 against ωB97M-V": {"on_each_member's_sign": {"agree": 7, "disagree": 0}, "on_each_pair's_order": {"agree": 19, "disagree": 0, "too_close_to_tell": 2}, "mean_difference": -23.8, "mean_absolute_difference_as_percent_of_the_mean_size": 7.5, "mean_absolute_difference_in_changes_between_members_as_percent_of_their_mean_size": 18.1}, "ωB97M(2) against ωB97M-V": {"on_each_member's_sign": {"agree": 7, "disagree": 0}, "on_each_pair's_order": {"agree": 20, "disagree": 0, "too_close_to_tell": 1}, "mean_difference": 8.53, "mean_absolute_difference_as_percent_of_the_mean_size": 2.7, "mean_absolute_difference_in_changes_between_members_as_percent_of_their_mean_size": 5.9}, "CCSD(T) against ωB97M-V": {"on_each_member's_sign": {"agree": 7, "disagree": 0}, "on_each_pair's_order": {"agree": 20, "disagree": 0, "too_close_to_tell": 1}, "mean_difference": 6.4, "mean_absolute_difference_as_percent_of_the_mean_size": 2.0, "mean_absolute_difference_in_changes_between_members_as_percent_of_their_mean_size": 6.6}}}, {"quantity": "the length of the bond that breaks, in Å", "methods_and_checks": ["Relaxed in PBE0-D3(BJ), in the DFT code. On 33 measured gas-phase bond lengths, PBE0-D3(BJ) is off by a mean of 0.009 Å (0.5%), and passes the marks that were set beforehand."], "members": [{"member": "SnH2Cl2 (X = H)", "PBE0-D3(BJ)": 1.697}, {"member": "SnMe2Cl2 (X = Me)", "PBE0-D3(BJ)": 2.122}, {"member": "SnF2Cl2 (X = F)", "PBE0-D3(BJ)": 1.889}, {"member": "SnCl2(NH2)2 (X = NH2, amido)", "PBE0-D3(BJ)": 1.999}, {"member": "SnCl2(NMe2)2 (X = NMe2, dimethylamido)", "PBE0-D3(BJ)": 1.998}, {"member": "SnCl2(OH)2 (X = OH, hydroxo)", "PBE0-D3(BJ)": 1.933}, {"member": "SnCl2(OiPr)2 (X = OiPr, isopropoxo)", "PBE0-D3(BJ)": 1.93}]}]}